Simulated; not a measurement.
{"formula": "C5H16N2O10Te2V2", "space_group": "P-1", "property": "relaxed structure and formation energy", "method": {"name": "r²SCAN+U+rVV10 (U = 1 eV on V)", "program": "dft", "known_error": "On molecular and organic crystals with hydrogen in our tests, none with a Hubbard U, it put 14 formation energies 0.1 eV per atom below their measured enthalpies, and made volumes 5% too small, on average. Its competing phases and elements may have used any of our builds. Put on one zero, their energies agreed within 0.13 meV per atom in nine of ten, but about one magnetic run in fifty ended in another state."}, "notes": ["The values with spin–orbit coupling rest on a further run, with no atom moved. All the others leave it out.", "The hull is built from a list of measured and predicted phases of these elements, in the same method. Most of those were relaxed by a learned potential and then loosely by DFT, which in a few left the potential's cell as it was.", "The energies of the metals with a U, and of O₂, F₂ and Cl₂, each have a shift that is fitted to measured formation enthalpies.", "The formation energy leaves out zero-point energy, which matters with so much hydrogen, and in our tests those of compounds rich in N–H bonds lay 0.06 to 0.19 eV per atom below their measured enthalpies.", "An organic compound can lie far above the hull and still keep, since its bonds change only over high barriers.", "The groups are judged by their atoms' distances, and leave out bonds to metals.", "A label such as N1 counts that element's sites, in the structure's order.", "Our list of phases has no other structure of this formula, so none was compared.", "In our tests on oxides, the gap in r²SCAN with a U missed measured ones by 0.5 eV on average, and was about as often too wide as too narrow."], "values": {"formation_energy_eV_per_atom": -0.845, "energy_above_hull_meV_per_atom": 171, "band_gap_eV": 3.35, "gap_is_direct": false, "least_direct_gap_eV": 3.4, "density_g_per_cm3": 2.77, "volume_Å3_per_atom": 10.05, "magnetic_order": "none", "formation_energy_with_spin_orbit_eV_per_atom": -0.842, "band_gap_with_spin_orbit_eV": 3.34, "least_direct_gap_with_spin_orbit_eV": 3.4, "covalent_groups_of_non_metals_per_formula_unit": {"C5H16N2": 1, "Te2O6": 1}, "dimensions_of_bonding": 1, "is_polar": false, "nearest_neighbours_Å": {"N–H": 1.03, "H–C": 1.09, "V–O": 1.63, "H–O": 1.74, "O–Te": 1.89}, "neighbours": {"N1 and N2": "3 H at 1.03 to 1.04 Å and 1 C at 1.49 Å", "H1, H2, H3, H6, H7, H8, H11, H12, H14 and H15": "1 C at 1.09 to 1.10 Å", "H4": "1 N at 1.04 Å, facing 1 O at 1.74 Å (N–H···O 167°)", "H5, H9, H10, H13 and H16": "1 N at 1.03 to 1.04 Å, facing 1 O at 1.77 to 1.90 Å (N–H···O 160 to 172°)", "V1": "4 O at 1.64 to 1.81 Å [VO₄ tetrahedron, uneven bonds, angles 105 to 112°]", "V2": "5 O (4 at 1.63 to 1.84 and 1 at 2.54 Å) [VO₄ tetrahedron, uneven bonds, angles 101 to 114°]", "C1 and C3": "2 H at 1.09 Å (109° apart), 1 N at 1.49 Å and 1 C at 1.52 Å (N–C–C 110 to 111°)", "C2, C4 and C5": "2 H at 1.09 to 1.10 Å (106 to 107° apart) and 2 C at 1.52 to 1.53 Å (C–C–C 111 to 113°)", "O1": "1 H at 1.74 Å (bonded to another atom), 1 V at 1.84 Å and 1 Te at 1.95 Å (V–O–Te 122°)", "O2, O5 and O7": "1 V at 1.63 to 1.65 Å", "O3, O8 and O9": "1 V at 1.78 to 1.81 Å and 1 Te at 1.95 to 1.98 Å (V–O–Te 130 to 143°)", "O4": "1 H at 1.87 Å (bonded to another atom) and 2 Te at 1.89 and 2.30 Å (Te–O–Te 102°)", "O6": "2 Te at 1.89 and 2.17 Å (106° apart) and 1 V at 2.54 Å", "O10": "1 V at 1.68 Å and 1 Te at 2.45 Å (V–O–Te 108°)", "Te1": "4 O at 1.89 to 2.17 Å", "Te2": "5 O (3 at 1.89 to 1.96 and 2 at 2.30 to 2.45 Å)"}, "lowest_mixture_of_other_formulas": [{"formula": "(NH4)2CO3·H2O", "space_group": "Pnma", "share_of_atoms": 0.46, "formation_energy_eV_per_atom": -0.868, "structure_is_from": "OQMD"}, {"formula": "V(OH)3", "space_group": "R-3", "share_of_atoms": 0.378, "formation_energy_eV_per_atom": -1.631, "structure_is_by_analogy": true}, {"formula": "C", "share_of_atoms": 0.108}, {"formula": "Te", "share_of_atoms": 0.054}], "energy_above_that_mixture_meV_per_atom": 171}, "measured": ["Measured at 100 K: a = 7.551 Å, b = 8.925 Å, c = 11.470 Å, α = 93.50°, β = 93.71° and γ = 96.87° (Nourmahnad et al., Inorganic Chemistry, 2015; COD 4342103). The relaxed volume is 2.6% smaller. In the measured cell, the relaxed fractional coordinates put every atom but H within 0.10 Å of its measured place, and every H within 0.20 Å. A measured place of H is often rough, above all where it was found with X-rays, which hardly see H and put it too near the atom that it is bonded to.", "Measured: volume 10.32 Å³/atom (100 K, diffraction)."], "structure": {"cell": {"a": 7.457, "b": 8.887, "c": 11.384, "alpha": 93.3, "beta": 94.06, "gamma": 97.67}, "sites": [["N", "2i", 0.1797, 0.4498, 0.2518], ["N", "2i", 0.2917, 0.9618, 0.7907], ["H", "2i", 0.0175, 0.5004, 0.1068], ["H", "2i", 0.0428, 0.2583, 0.9928], ["H", "2i", 0.0724, -0.0006, 0.8875], ["H", "2i", 0.0983, 0.501, 0.3077], ["H", "2i", 0.1428, 0.3333, 0.2499], ["H", "2i", 0.2125, 0.6353, 0.1482], ["H", "2i", 0.2075, 0.2018, 0.0925], ["H", "2i", 0.2423, 0.2502, 0.8316], ["H", "2i", 0.236, 0.004, 0.7158], ["H", "2i", 0.2648, 0.844, 0.7815], ["H", "2i", 0.2707, 0.9712, 0.9742], ["H", "2i", 0.267, 0.4977, 0.9656], ["H", "2i", 0.3127, 0.4755, 0.2874], ["H", "2i", 0.4092, 0.4436, 0.0804], ["H", "2i", 0.4267, 0.2206, 0.9286], ["H", "2i", 0.4317, 0.9906, 0.796], ["V", "2i", 0.2456, 0.0027, 0.3002], ["V", "2i", 0.2947, 0.5317, 0.6483], ["C", "2i", 0.1623, 0.5138, 0.1344], ["C", "2i", 0.1898, 0.2683, 0.0155], ["C", "2i", 0.2198, 0.027, 0.8982], ["C", "2i", 0.2671, 0.4349, 0.0457], ["C", "2i", 0.2784, 0.1976, 0.9133], ["O", "2i", 0.0715, 0.4142, 0.6273], ["O", "2i", 0.1003, 0.1265, 0.2861], ["O", "2i", 0.1491, 0.8347, 0.3631], ["O", "2i", 0.1824, 0.1007, 0.5785], ["O", "2i", 0.2655, 0.6435, 0.7617], ["O", "2i", 0.2863, 0.3393, 0.4733], ["O", "2i", 0.3247, 0.9585, 0.1737], ["O", "2i", 0.3429, 0.6519, 0.5315], ["O", "2i", 0.4427, 0.0856, 0.3956], ["O", "2i", 0.4623, 0.4312, 0.6871], ["Te", "2i", 0.0239, 0.2323, 0.5199], ["Te", "2i", 0.4597, 0.2226, 0.5368]], "relaxed_in": "r²SCAN+U+rVV10 (U = 1 eV on V)", "before_relaxation": {"source": "a measured one from the Crystallography Open Database", "space_group": "P-1", "cell": {"a": 7.551, "b": 8.925, "c": 11.47, "alpha": 93.5, "beta": 93.71, "gamma": 96.87}, "sites": [["N", "2i", 0.1776, 0.4501, 0.2518], ["N", "2i", 0.2904, 0.9647, 0.7873], ["H", "2i", 0.0354, 0.502, 0.1043], ["H", "2i", 0.0642, 0.2589, 0.9948], ["H", "2i", 0.0965, 0.0084, 0.8899], ["H", "2i", 0.1115, 0.5006, 0.306], ["H", "2i", 0.1332, 0.3446, 0.2449], ["H", "2i", 0.2029, 0.6273, 0.139], ["H", "2i", 0.2066, 0.2103, 0.0835], ["H", "2i", 0.2467, 0.2441, 0.8439], ["H", "2i", 0.2475, 0.0136, 0.7215], ["H", "2i", 0.2499, 0.8597, 0.7772], ["H", "2i", 0.2652, 0.9763, 0.9586], ["H", "2i", 0.2712, 0.4885, 0.9755], ["H", "2i", 0.3006, 0.4599, 0.2824], ["H", "2i", 0.3968, 0.4387, 0.0837], ["H", "2i", 0.4132, 0.2119, 0.9289], ["H", "2i", 0.4175, 0.9798, 0.7935], ["V", "2i", 0.2434, 0.0001, 0.2996], ["V", "2i", 0.295, 0.5332, 0.6523], ["C", "2i", 0.1647, 0.5141, 0.1352], ["C", "2i", 0.1938, 0.2687, 0.0162], ["C", "2i", 0.2215, 0.0295, 0.8962], ["C", "2i", 0.2699, 0.4341, 0.0471], ["C", "2i", 0.2831, 0.1982, 0.9144], ["O", "2i", 0.0754, 0.4125, 0.632], ["O", "2i", 0.1001, 0.1244, 0.2845], ["O", "2i", 0.1486, 0.8321, 0.3619], ["O", "2i", 0.1837, 0.1021, 0.5804], ["O", "2i", 0.259, 0.6435, 0.7651], ["O", "2i", 0.2894, 0.3412, 0.474], ["O", "2i", 0.3217, 0.9566, 0.1735], ["O", "2i", 0.3437, 0.6581, 0.5375], ["O", "2i", 0.4405, 0.082, 0.394], ["O", "2i", 0.4631, 0.4391, 0.6925], ["Te", "2i", 0.0267, 0.2338, 0.5272], ["Te", "2i", 0.4623, 0.2229, 0.5288]]}}, "notes_on_the_results": {"notes": ["DFT reaches this structure both by itself and after a learned potential has taken the relaxation's first steps. No distortion of lower symmetry was looked for, except any that an order of spins or orbitals brings, so the crystal may be unstable against one.", "Through its 4 O, V1 shares corners with 2 Te. Through its 5 O, V2 shares edges with 2 Te, and a corner with 1 Te. Through its 4 O, Te1 shares edges with 1 V and 1 Te, and a corner with 1 V. Through its 5 O, Te2 shares edges with 1 V and 1 Te, and corners with 2 V. That count leaves out N and C.", "The strongest bonds, judged by their lengths, form chains and separate C₅H₁₆N₂ groups, and the shortest contact between those is H–O at 1.74 Å. Between atoms other than H it is N–O at 2.76 Å.", "The formation energy is relative to N₂ molecules, H₂ molecules, V's fitted energy, graphite, O₂'s fitted energy and trigonal Te.", "The relaxed crystal is itself among the listed phases, and the Materials Project or the COD lists a sample in its space group.", "No moments survive from a start with parallel spins.", "Occupations of the d shells' natural orbitals, out of 1 for each spin, with U = 1 eV on V: V1, 0.38, 0.36, 0.32, 0.30, 0.28 in both spins; V2, 0.38, 0.36, 0.32, 0.29, 0.28 in both spins.", "The band gap is indirect, from the zone-boundary point k = (0.5, −0.5, 0) to the zone-boundary point k = (0, 0, 0.5). The least direct gap lies at the zone-boundary point k = (0.5, −0.5, 0). Here k is in the reciprocal axes of the conventional cell."]}, "run_times": {"relaxation_and_ground_state": ["The learned potential PET-OMat, first guess at the structure, which DFT may not use (74 atoms): 43 s on 4 vCPUs (AMD EPYC).", "r²SCAN+U+rVV10 single point, 3 runs (74 atoms, 12 k-points): from 11 s to 32 s (spin-polarised) on 16 vCPUs (Intel Xeon), summing to 59 s.", "r²SCAN+U+rVV10 relaxation, 3 runs (74 atoms): from 37 s (12 k-points, 12 steps) to 66 s (12 k-points, 15 steps) on 16 vCPUs (Intel Xeon), summing to 2.3 min.", "r²SCAN+U+rVV10 single point with band energies, 2 runs (74 atoms, 60 k-points): 49 s (bands at 47 k-points) and 76 s (bands at 66 k-points) on 16 vCPUs (Intel Xeon).", "r²SCAN+U+rVV10+SOC single point with band energies (74 atoms, 12 k-points, bands at 12 k-points): 66 s on 16 vCPUs (Intel Xeon).", "Together these used 1.8 vCPU-hours."]}}